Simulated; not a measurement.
{"formula": "Mn5Pd6In", "space_group": "P2/m", "property": "Bader charges", "method": {"name": "r²SCAN, with Bader's analysis of the density", "program": "our DFT code", "known_error": "In our tests on over 100 crystals, our DFT code's and VASP's mean charges of an element differed by 0.01 e in the median, and by about 0.3 e at most, in perchlorates, where our DFT code's match a calculation with all the electrons."}, "notes": ["A Bader charge is not an oxidation state: in a salt it's usually smaller, and in an alloy it also counts how the atoms share the space.", "Our own script averages the atoms' charges, and gives any maximum of the density on a bond between two like atoms of a non-metal or metalloid to those atoms.", "Electrons between the atoms, as in an electride, count as an atom's unless the density has a maximum there.", "The remaining notes are on the crystal's structure and ground state.", "r²SCAN can give a metal moments that are too large, or that the real one lacks, and can choose the wrong order.", "r²SCAN's large moments on Mn made several metals' volumes over 5% too large in our tests."], "values": {"mean_charges_e": {"Mn": 0.8, "Pd": -0.75, "In": 0.51}, "mean_basin_volumes_Å3": {"Mn": 11.7, "Pd": 18.2, "In": 15.6}}, "structure": {"cell": {"a": 4.635, "b": 5.82, "c": 6.843, "beta": 97.2}, "sites": [["Mn", "1a", 0, 0, 0], ["Mn", "2m", 0.3373, 0, 0.6658], ["Mn", "2n", 0.3406, 0.5, 0.661], ["Pd", "2j", 0.5, 0.2435, 0], ["Pd", "4o", 0.1643, 0.2461, 0.3376], ["In", "1b", 0, 0.5, 0]], "relaxed_in": "r²SCAN", "starting_structure": "a calculated one from the Alexandria database"}, "ground_state": {"method": "r²SCAN", "program": "our DFT code", "energy_above_hull_meV_per_atom": 32, "magnetic_order": "antiferromagnetic"}, "run_times": {"this_property": ["Our DFT code, r²SCAN single point with Bader charges (24 atoms, 240 k-points, spin-polarised): 1.9 min on 16 vCPUs (Intel Xeon)."]}}